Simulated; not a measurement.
{"formula": "Zr4IrPd3", "space_group": "Pm", "property": "Mössbauer parameters", "of": {"nucleus": "193Ir"}, "method": {"name": "r²SCAN", "program": "dft", "known_error": "These runs use's own PAW data, which differ from the ground state's."}, "notes": ["Spin–orbit coupling is left out, which can move the gradients at and beside Ir. In our tests it moved some heavy elements' by next to nothing, and Bi's in Bi₂Se₃ by over half."], "structure": {"cell": {"a": 5.421, "b": 4.404, "c": 6.323, "beta": 89.33}, "sites": [["Zr", "1a", 0, 0, 0], ["Zr", "1a", 0.2298, 0, 0.4976], ["Zr", "1b", 0.5115, 0.5, 0.8621], ["Zr", "1b", 0.7106, 0.5, 0.3446], ["Ir", "1a", 0.5234, 0, 0.1315], ["Pd", "1a", 0.7123, 0, 0.6279], ["Pd", "1b", 0.023, 0.5, 0.7126], ["Pd", "1b", 0.197, 0.5, 0.2244]], "relaxed_in": "r²SCAN", "starting_structure": "a guess, made by putting other elements into another crystal's structure, and relaxing or resizing it with learned potentials"}, "values": {"sites": {"Ir": {"isomer_shift_mm_per_s": 2.38, "quadrupole_splitting_mm_per_s": 3.36, "Vzz_1e21_V_per_m2": 21.7, "asymmetry": 0.07, "Vzz_axis": "at 85° to its shortest bond (to Zr)"}}}, "ground_state": {"method": "r²SCAN", "program": "dft", "energy_above_hull_meV_per_atom": 0, "magnetic_order": "none"}, "notes_on_the_results": {"notes": ["The parameters are for atoms at rest. Velocities are for the γ ray of 73 keV. The splitting has the sign of eQVzz, for the ground level's tabulated quadrupole moment Q of +751 mb (Stone, IAEA, INDC(NDS)-0833, 2021).", "By Löwdin's projections in the DFT code, Ir's d orbitals hold 8.00 electrons, and dxy + dx²−y² − (dxz + dyz)/2 − dz² is −0.05, with z along the axis of Vzz. These counts move charge from anions to cations, so they compare only between sites with like neighbours, and to about 0.03 electron. A positive imbalance makes Vzz more positive, but uneven p orbitals, which aren't counted, often outweigh it.", "The isomer shift is against Ir metal, from the density at the nucleus by a straight line that is fitted to the measured shifts of 7 sites. So few sites make the known error itself unsure, and five of them are complex ions, which we calculated in salts of our own choice."]}, "run_times": {"this_property": ["r²SCAN single point with electric field gradients (8 atoms, 2,574 k-points): 76 s on 16 vCPUs (Intel Xeon).", "r²SCAN single point with electric field gradients on a coarser k-mesh as a check (8 atoms, 1,200 k-points): 3.7 min on 4 vCPUs (Intel Xeon).", "r²SCAN single point (8 atoms, 560 k-points): 22 s on 16 vCPUs (AMD EPYC).", "Together these used 41 vCPU-minutes."]}}